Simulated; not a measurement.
{"formula": "CaIrAlSi2", "space_group": "I-4m2", "property": "optical response and colour of a metal", "method": {"name": "r²SCAN", "program": "dft", "known_error": "In our tests on 21 metals, its reflectance near 633 nm missed the measured one by 4 percentage points in the median, but by 19 to 28 in copper, TiN and AuAl₂, and in an earlier test by 38 in VN."}, "notes": ["The spectrum is that of independent particles, without local fields or spin–orbit coupling. The free electrons' damping isn't calculated, but taken as 0.1 eV. The transitions between bands are smeared by 0.1 eV, and their lifetimes, which would smooth peaks and dips, are left out.", "A reflectance is a flat surface's at normal incidence, and the colour is that of its mirror reflection in daylight. They and ε are means over polarisations. The film is free-standing and has that mean ε, and the sunlight is AM1.5G. The sphere is far smaller than the wavelength, and a value for a range is a mean over photon energy. The dip is the lowest clear local minimum from 390 to 750 nm, and its place is only rough.", "The lowest plasmon is taken as the first energy at which ε₁ rises through zero with an ε₂ under 2, or under 5 if that zero is sharp. The strongest peak of energy loss can lie far higher. Over 8 eV ε₁ often grazes zero, so the plasmon can be many eV wide, and another zero could have counted. Its energy hasn't been tested against measurement."], "values": {"unscreened_plasma_energy_of_free_electrons_eV": 4.11, "least_unscreened_plasma_energy_over_polarisations_eV": 3.18, "polarisation_of_plasmon_and_onset": "across c", "lowest_plasmon_eV": 17.49, "interband_onset_eV": null, "reflectance_percent": {"450 nm": 47, "550 nm": 50, "633 nm": 50, "650 nm": 47}, "permittivity_at_633_nm": {"ε1": 7.7, "ε2": 21}, "dip_in_reflectance": {"wavelength_nm": 670, "reflectance_percent": 45}, "interband_ε2": {"0.5 eV": 24, "0.75 eV": 20, "1 eV": 18, "1.25 eV": 27, "1.5 eV": 22, "2 eV": 22, "3 eV": 13, "5 eV": 9.2}, "colour_CIELAB": {"L*": 76, "a*": 1, "b*": 3, "C*": 3}, "sunlight_absorbed_by_an_opaque_piece_percent": 48, "daylight_through_a_10_nm_film_percent": 25, "width_of_hyperbolic_range_eV": 0.0, "absorption_of_a_small_sphere_in_water_um2_per_um3": {"400 to 700 nm": 15, "700 to 1350 nm": 5.8}, "mean_interband_ε2_from_800_to_2500_nm": 22}, "structure": {"cell": {"a": 3.977, "c": 10.646}, "sites": [["Ca", "2a", 0, 0, 0], ["Ir", "2c", 0, 0.5, 0.25], ["Al", "2d", 0, 0.5, 0.75], ["Si", "4e", 0, 0, 0.3871]], "relaxed_in": "r²SCAN", "starting_structure": "a calculated one from the Alexandria database"}, "ground_state": {"method": "r²SCAN", "program": "dft", "energy_above_hull_meV_per_atom": 30, "magnetic_order": "none"}, "notes_on_the_results": {"notes": ["The free electrons' plasma energy is 4.11 eV (4.5 across c and 3.2 along c). The plasmon is given for light polarised across c, where the crystal conducts best. That polarisation's ε₁ first rises through zero at 0.96 eV, but with an ε₂ of 23 that is too damped to count as a plasmon. The lowest zero that is sharp, or has little loss, is the plasmon at 17.49 eV.", "Up to 8 eV, the mean ε₂ of the transitions between bands has local peaks of 23 at 0.6 eV, 28 at 1.3 eV, 22 at 2.0 eV and 10 at 6.8 eV. For light polarised across c, the ε₂ of the transitions between bands is already over 1 at 0.3 eV, the lowest energy that is looked at, so no onset is given. A clear window, in which it stays under 1 just above the plasmon, is looked for only where the plasmon lies under 5 eV.", "At 633 nm, depending on the polarisation, it reflects 51% across c and 47% along c, a contrast of 4 points.", "Between 0.5 and 5 eV, a small sphere of it in water absorbs with its most prominent peak at 1.68 eV, where its cross-section for each volume is 9.9 μm² per μm³ and ε is 1.6 + 14i for the polarisation that absorbs most. By 5 eV that cross-section has risen further, to 48. The sphere's plasmon needs ε₁ near −3.5 and a small ε₂.", "From 3.57 eV to 3.99 eV, ε₁ is negative for one polarisation and positive for another, and that is the widest of several such stretches. But to count as hyperbolic it has to be larger in size than ε₂ in both, and no such range is 0.05 eV wide. Within that stretch it comes nearest at 3.71 eV, where ε is −2.0 + 11i across c and 2.8 + 14i along c."]}, "run_times": {"this_property": ["r²SCAN single point with independent-particle optics (5 atoms, 800 k-points, 400-point k-mesh for the optics, 56 bands, k·p interpolation between the k-points): 34 s on 4 vCPUs (AMD EPYC)."]}}